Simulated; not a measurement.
{"formula": "Ba3Ca2Sb3", "space_group": "P6_3/mcm", "property": "electric field gradients and quadrupole couplings", "method": {"name": "r²SCAN+rVV10", "program": "dft", "known_error": "In our tests on 74 crystals, none a known magnet or with a U, 83 quadrupole couplings lay typically 10% from the measured ones, but small ones can be far off, and in four salts with nearly degenerate d orbitals Fe's Mössbauer splittings were mostly 1.6 to 3 times too large."}, "notes": ["The gradients are for atoms at rest. Vzz is the tensor's principal value of largest size. A coupling is the size of eQVzz/h, for the isotope's tabulated quadrupole moment Q (Stone, IAEA, INDC(NDS)-0833, 2021).", "Spin–orbit coupling is left out, which can move the gradients at and beside Sb. In our tests it moved some heavy elements' by next to nothing, and Bi's in Bi₂Se₃ by over half.", "The gradients are those of the magnetic state, whose order, uneven filling of the orbitals or slight distortion can give a site a gradient or an asymmetry that the structure's symmetry forbids. Where it makes a site's atoms differ, the largest is given. An NQR line leaves out the hyperfine field of that order, which would split it.", "The remaining notes are on the crystal's structure and ground state.", "r²SCAN+rVV10 can choose the wrong magnetic order, or give one to a crystal that really has none."], "caution": "The crystal's structure or ground state is in some doubt; see the notes after the results.", "structure": {"cell": {"a": 9.721, "c": 7.27}, "sites": [["Ba", "6g", 0.2544, 0, 0.25], ["Ca", "4d", "1/3", "2/3", 0], ["Sb", "6g", 0.6041, 0, 0.25]], "relaxed_in": "r²SCAN+rVV10", "starting_structure": "a calculated one from the Alexandria database"}, "values": {"sites": {"Ba": {"Vzz_1e21_V_per_m2": -7.32, "asymmetry": 0.34, "isotope": "137Ba", "quadrupole_coupling_size_MHz": 41.7, "highest_NQR_line_MHz": 21.3}, "Ca": {"Vzz_1e21_V_per_m2": 0.034, "asymmetry": 0.0, "isotope": "43Ca", "quadrupole_coupling_size_MHz": 0.033, "highest_NQR_line_MHz": 0.007}, "Sb": {"Vzz_1e21_V_per_m2": -13.0, "asymmetry": 0.45, "Vzz_axis": "at right angles to c (towards a neighbouring Ba)", "isotope": "121Sb", "quadrupole_coupling_size_MHz": 171, "highest_NQR_line_MHz": 49.4}}}, "ground_state": {"method": "r²SCAN+rVV10", "program": "dft", "energy_above_hull_meV_per_atom": 65, "magnetic_order": "ferromagnetic", "kind_of_order_is_decided_in_this_method": false}, "notes_on_the_results": {"notes": ["By Löwdin's projections, Sb's p orbital along the axis of Vzz holds 1.36 electrons, and the two across it 1.34 each on average. These counts move charge from anions to cations, so they compare only between sites with like neighbours, and to about 0.03 electron. In our tests an imbalance of under 0.2 electron followed the gradient poorly.", "The remaining notes are on the crystal's structure and ground state.", "The magnetic order is undecided, since a rougher run with opposed spins, which are slight within the atomic spheres, ended near or below parallel spins and wasn't followed up. DFT often gives a metal weak moments that the real one lacks, so this one's may not be real.", "In r²SCAN+rVV10, a gap as narrow as this crystal's is often half the real one, or less."]}, "run_times": {"this_property": ["r²SCAN+rVV10 single point with electric field gradients, 2 runs (16 atoms, spin-polarised): 23 s (175 k-points) and 73 s (441 k-points) on 16 vCPUs.", "r²SCAN+rVV10 single point (16 atoms, 175 k-points, spin-polarised): 39 s on 16 vCPUs (AMD EPYC).", "Together these used 36 vCPU-minutes."]}}